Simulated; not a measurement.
{"formula": "Na3V(SO4)3", "space_group": "P-1", "property": "effective masses", "method": {"name": "r²SCAN+U without spin–orbit coupling or phonons, as the bare bands' conductivity masses, averaged over each edge's carriers at 300 K", "program": "The DFT code and BoltzTraP2 26.3.1"}, "notes": ["A carrier's mass is the harmonic mean over directions.", "The distance to the next band is the least at one k-point, among the states within 0.1 eV of the edge.", "A density-of-states mass is that of one band with both spins which would hold as many carriers.", "The moments are held in their order, which a real crystal may have lost at 300 K. Another order, even of nearly the same energy, can halve or double a heavy mass.", "Values are capped at 50 mₑ. A heavier mass is only rough, and the interpolation's noise can make it far too light.", "These masses can depend strongly on the U, and with the same U two codes differed by a quarter in one of our tests. Real carriers in such a crystal may hop as small polarons, which are left out.", "Coordinates of k are in the reciprocal axes of the conventional cell.", "The remaining notes are on the crystal's structure and ground state.", "In our tests on oxides, the gap in r²SCAN with a U missed measured ones by 0.5 eV on average, and was about as often too wide as too narrow.", "r²SCAN+U can choose the wrong magnetic order, or give one to a crystal that really has none.", "With a U, an order of the d orbitals can distort a crystal far more than it really does."], "caution": "Some of these results are doubtful; see the notes after them.", "structure": {"cell": {"a": 8.141, "b": 8.339, "c": 8.416, "alpha": 106.9, "beta": 107.84, "gamma": 107.6}, "sites": [["Na", "2i", 0.1288, 0.2676, 0.6489], ["Na", "2i", 0.2565, 0.6437, 0.113], ["Na", "2i", 0.3691, 0.8983, 0.7402], ["V", "1a", 0, 0, 0], ["V", "1h", 0.5, 0.5, 0.5], ["S", "2i", 0.0431, 0.396, 0.2584], ["S", "2i", 0.2525, 0.0406, 0.3955], ["S", "2i", 0.4172, 0.2836, 0.0724], ["O", "2i", 0.0165, 0.758, 0.9235], ["O", "2i", 0.0255, 0.6766, 0.6258], ["O", "2i", 0.0264, 0.4731, 0.7873], ["O", "2i", 0.0631, 0.9947, 0.2495], ["O", "2i", 0.2087, 0.9849, 0.5332], ["O", "2i", 0.2585, 0.4962, 0.3442], ["O", "2i", 0.2756, 0.1185, 0.071], ["O", "2i", 0.3235, 0.3771, 0.9835], ["O", "2i", 0.3566, 0.952, 0.3193], ["O", "2i", 0.3661, 0.2479, 0.4885], ["O", "2i", 0.45, 0.5924, 0.7266], ["O", "2i", 0.471, 0.7861, 0.0123]], "relaxed_in": "r²SCAN+U (U = 1 eV on V)", "starting_structure": "a measured one from the Crystallography Open Database"}, "values": {"electron_mass_mₑ": "over 50", "electron_masses_by_direction_mₑ": {"normal to the ab plane": "over 50", "at 15° from b": "over 50", "at 3° from a": "over 50"}, "electron_density_of_states_mass_mₑ": 14, "effective_density_of_conduction_states_at_300_K_per_cm3": 1.4e+21, "conduction_bottom_at": "zone-boundary point k = (0.5, 0, 0)", "distance_to_the_next_conduction_band_of_its_spin_eV": 0.41, "distance_to_the_conduction_bottom_of_the_other_spin_eV": 1.26, "hole_mass_mₑ": 14, "hole_masses_by_direction_mₑ": {"along [111]": 4.8, "at 10° from [11−1]": "over 50", "at 2° from [1−10]": "over 50"}, "hole_density_of_states_mass_mₑ": 9.2, "effective_density_of_valence_states_at_300_K_per_cm3": 7e+20, "valence_top_at": "zone-boundary point k = (0.5, 0, −0.5)", "distance_to_the_next_valence_band_of_its_spin_eV": 0.11, "distance_to_the_valence_top_of_the_other_spin_eV": 1.48}, "ground_state": {"method": "r²SCAN+U", "program": "dft", "energy_above_hull_meV_per_atom": 0, "magnetic_order": "ferromagnetic", "kind_of_order_is_decided_in_this_method": false}, "notes_on_the_results": {"notes": ["Electrons, whose edge lies at the zone-boundary point k = (0.5, 0, 0): 360 mₑ normal to the ab plane, 500 at 15° from b and 1100 at 3° from a, with a harmonic mean of 530. Their density-of-states mass, that of one band with both spins which would hold as many carriers as all their valleys do, is 14.5 mₑ. At the edge's own wavevector, the next band of its spin lies 0.44 eV higher. Among the states within 0.1 eV of the edge, that vertical distance falls to about 0.41 eV. The other spin's edge lies about 1.26 eV higher.", "Holes, whose edge lies at the zone-boundary point k = (0.5, 0, −0.5): 4.77 mₑ along [111], 570 at 10° from [11−1] and 1000 at 2° from [1−10], with a harmonic mean of 14.1. Their density-of-states mass, that of one band with both spins which would hold as many carriers as all their valleys do, is 9.17 mₑ. At the edge's own wavevector, the next band of its spin lies 0.22 eV lower. Among the states within 0.1 eV of the edge, that vertical distance falls to about 0.11 eV. The other spin's edge lies about 1.48 eV lower.", "The gap of these bands, 1.32 eV, is well under HSE06's, 2.96, but HSE06 can overstate the gaps of such compounds, so either may be the nearer.", "The remaining notes are on the crystal's structure and ground state.", "The crystal's relaxation began in space group R-3 with 38 atoms in the primitive cell, and didn't keep that symmetry.", "The magnetic order is undecided, since the lowest states are too close to rank with confidence.", "The gap depends on the order: in r²SCAN+U and on the same k-points, another state, with opposed spins and no net moment, has a gap that is 0.07 eV wider."], "on_the_method": {"known_error": "We have no test on magnets or on bands as narrow as its electrons' and holes', whose masses depend strongly on the functional and the U, and whose real carriers often hop as small polarons."}}, "run_times": {"this_property": ["r²SCAN+U single point with band energies, 4 runs (38 atoms, 96 k-points, spin-polarised): from 70 s (bands at 63 k-points) to 2.2 min (bands at 320 k-points) on 16 vCPUs (AMD EPYC), summing to 7.0 min.", "BoltzTraP2, band interpolation and Boltzmann transport (38 atoms, 4 bands, 298 irreducible k-points): 4 s on 4 vCPUs (AMD EPYC).", "Together these used 1.9 vCPU-hours."]}}